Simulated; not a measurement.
{"formula": "Ho3In5", "space_group": "Cmcm", "property": "Bader charges", "method": {"name": "r²SCAN, with Bader's analysis of the density", "program": "our DFT code", "known_error": "In our tests on ten compounds of lanthanides with 4f in the core, our DFT code's charge on the lanthanide was 0.03 to 0.08 e higher than VASP's, and no other element's differed by more."}, "notes": ["Sites are numbered by element in the order of the structure's list, and are given only where an element's atoms differ by 0.05 e or more.", "A Bader charge is not an oxidation state: in a salt it's usually smaller, and in an alloy it also counts how the atoms share the space.", "Our own script averages the atoms' charges, and gives any maximum of the density on a bond between two like atoms of a non-metal or metalloid to those atoms.", "Electrons between the atoms, as in an electride, count as an atom's unless the density has a maximum there.", "The remaining notes are on the crystal's structure and ground state.", "Ho is calculated as trivalent, with its 4f electrons held in the core, so their moment and levels are left out. Its PAW file is pslibrary's, regenerated with an added f projector that was set by agreement with VASP."], "structure": {"cell": {"a": 9.796, "b": 7.993, "c": 10.313}, "sites": [["Ho", "4c", 0, 0.122, 0.25], ["Ho", "8e", 0.2964, 0, 0], ["In", "4c", 0, 0.507, 0.25], ["In", "8f", 0, 0.1918, 0.545], ["In", "8g", 0.217, 0.792, 0.25]], "relaxed_in": "r²SCAN", "starting_structure": "a calculated one from the Materials Project"}, "values": {"mean_charges_e": {"Ho": 1.4, "In": -0.84}, "charges_of_unlike_sites_e": {"In1": -0.64, "In2": -0.89, "In3": -0.9}, "mean_basin_volumes_Å3": {"Ho": 18.9, "In": 29.0}}, "ground_state": {"method": "r²SCAN", "program": "our DFT code", "energy_above_hull_meV_per_atom": 0, "magnetic_order_without_4f_moments": "none"}, "run_times": {"this_property": ["Our DFT code, r²SCAN single point with Bader charges (16 atoms, 240 k-points): 21 s on 16 vCPUs (AMD EPYC)."]}}